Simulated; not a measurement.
{"formula": "LaNiZn2Ga", "space_group": "Imm2", "property": "electric field gradients and quadrupole couplings", "method": {"name": "r²SCAN", "program": "our DFT code", "known_error": "In our tests on 74 crystals, 83 quadrupole couplings of various elements lay typically 10% from the measured ones, and within 25% four times in five, though small ones can be far off."}, "notes": ["The gradients are for atoms at rest. Vzz is the tensor's principal value of largest size. A coupling is the size of eQVzz/h, for the isotope's tabulated quadrupole moment Q (Stone, IAEA, INDC(NDS)-0833, 2021). A site's number counts its element's sites in the structure's order.", "The gradient at Ni is less sure than the known error says. In our repeats of gradients over 0.3 × 10²¹ V/m² that passed our other checks, our DFT code's and VASP's sizes differed by over a quarter at 17 of 48 sites of Ni and 12 of 44 of Ir, against 4% of all others."], "caution": "Some of these results are doubtful; see the notes after them.", "values": {"sites": {"La": {"Vzz_1e21_V_per_m2": 8.14, "asymmetry": 0.18, "isotope": "139La", "quadrupole_coupling_size_MHz": 40.6, "highest_NQR_line_MHz": 8.66}, "Ni": {"Vzz_1e21_V_per_m2": 0.93, "asymmetry": 0.97, "isotope": "61Ni", "quadrupole_coupling_size_MHz": 3.65, "highest_NQR_line_MHz": 2.09}, "Zn1": {"Vzz_1e21_V_per_m2": -1.91, "asymmetry": 0.87, "isotope": "67Zn", "quadrupole_coupling_size_MHz": 5.65, "highest_NQR_line_MHz": 1.52}, "Zn2": {"Vzz_1e21_V_per_m2": 2.16, "asymmetry": 0.51, "isotope": "67Zn", "quadrupole_coupling_size_MHz": 6.36, "highest_NQR_line_MHz": 1.82}, "Ga": {"Vzz_1e21_V_per_m2": 4.66, "asymmetry": 0.35, "Vzz_axis": "along b", "isotope": "69Ga", "quadrupole_coupling_size_MHz": 19.2, "highest_NQR_line_MHz": 9.82}}}, "structure": {"cell": {"a": 4.211, "b": 4.252, "c": 10.277}, "sites": [["La", "2a", 0, 0, 0], ["Ni", "2a", 0, 0, 0.379], ["Zn", "2a", 0, 0, 0.6139], ["Zn", "2b", 0, 0.5, 0.2588], ["Ga", "2b", 0, 0.5, 0.7602]], "relaxed_in": "r²SCAN", "starting_structure": "a calculated one from the Alexandria database"}, "ground_state": {"method": "r²SCAN", "program": "our DFT code", "energy_above_hull_meV_per_atom": 67, "magnetic_order": "none"}, "notes_on_the_results": {"notes": ["By Löwdin's projections, Ga's p orbital along the axis of Vzz holds 0.99 electrons, and the two across it 0.98 each on average. These counts move charge from anions to cations, so they compare only between sites with like neighbours, and to about 0.03 electron. In our tests an imbalance of under 0.2 electron followed the gradient poorly.", "At La, Ni, Zn1 and Zn2, a coarser mesh of k-points may change the gradient by up to a quarter, or by 0.04 × 10²¹ V/m² where it is small.", "Where the asymmetry is near 1, Vzz's sign and axis say little."]}, "run_times": {"this_property": ["Our DFT code, r²SCAN single point with electric field gradients (5 atoms, 4,320 k-points): 48 s on 16 vCPUs (Intel Xeon).", "Our DFT code, r²SCAN single point with electric field gradients (5 atoms, 2,025 k-points): 50 s on 4 vCPUs (AMD EPYC).", "Our DFT code, r²SCAN single point (5 atoms, 960 k-points): 37 s on 4 vCPUs (AMD EPYC).", "Together these used 19 vCPU-minutes."]}}